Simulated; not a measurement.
{"formula": "Zr2CrPt", "space_group": "P4/mmm", "property": "magnetic ordering temperature, exchange couplings and magnons", "method": {"name": "r²SCAN linear response, with a classical Monte Carlo", "program": "The DFT code and UppASD 6.0.2"}, "notes": ["The spins are turned slightly, with all the electrons free to relax, and the energy is mapped on E = −Σ J e·e over pairs of unit vectors, so a positive J favours parallel spins.", "The Curie–Weiss temperature is much rougher than an ordering temperature, and can have the wrong sign where couplings compete.", "A coupling's neighbours are the number of such pairs that an atom of its first site has, on average.", "The values leave out spin–orbit coupling.", "The remaining notes are on the crystal's structure and ground state.", "r²SCAN puts the magnetic metals Cr, Fe and Co too low in energy beside many of their compounds, so one that has been made can seem unstable, most of all where that element is among its competing phases.", "r²SCAN can give a metal moments that are too large, or that the real one lacks, and can choose the wrong order."], "caution": "The crystal's structure or ground state is in some doubt; see the notes after the results.", "structure": {"cell": {"a": 3.316, "c": 6.481}, "sites": [["Zr", "2g", 0, 0, 0.2425], ["Cr", "1c", 0.5, 0.5, 0], ["Pt", "1d", 0.5, 0.5, 0.5]], "relaxed_in": "r²SCAN", "starting_structure": "a guess, made by putting other elements into a known structure and scaling its cell"}, "values": {"curie_temperature_K": 342, "mean_field_temperature_K": 518, "curie_weiss_temperature_K": 518, "model_keeps_the_order": true, "magnon_bandwidth_meV": 311, "spin_wave_stiffness_meV_Å2": 631, "exchange_stiffness_pJ_per_m": 2.6, "mean_spins_by_hirshfeld_partitioning_μB": {"Cr": 1.39}, "chief_couplings": [{"pair": "Cr–Cr", "distance_Å": 3.32, "neighbours": 4, "J_meV": 23.4}, {"pair": "Cr–Cr", "distance_Å": 4.69, "neighbours": 4, "J_meV": 6.1}, {"pair": "Cr–Cr", "distance_Å": 6.48, "neighbours": 2, "J_meV": 1.7}, {"pair": "Cr–Cr", "distance_Å": 6.63, "neighbours": 4, "J_meV": 1.6}, {"pair": "Cr–Cr", "distance_Å": 7.28, "neighbours": 8, "J_meV": 1.1}, {"pair": "Cr–Cr", "distance_Å": 8.0, "neighbours": 8, "J_meV": 0.9}, {"pair": "Cr–Cr", "distance_Å": 9.27, "neighbours": 8, "J_meV": -1.2}]}, "ground_state": {"method": "r²SCAN", "program": "dft", "energy_above_hull_meV_per_atom": 172, "magnetic_order": "ferromagnetic", "kind_of_order_is_decided_in_this_method": false}, "notes_on_the_results": {"notes": ["In this calculation it is a metal. The moment on Zr (0.31 μB) counts as induced, and not as a spin. Induced moments are by Hirshfeld's partitioning. The spins of Cr are given the atoms' own moments, by Hirshfeld's partitioning, since the DFT code's figure for the moment that turns with each is much smaller, or of the other sign. The magnons depend on that choice, and are rough.", "All of one atom's couplings add up to: Cr +134 meV. The model fades them out between 12 and 24 Å, and each sum is of the faded ones, though the chief couplings are given whole.", "In the model this order is stable against every small turn, so no spiral, canting or other order lies lower.", "The magnons are from linear spin-wave theory without anisotropy. Their stiffness is the geometric mean of three principal values that run from 320 to 880 meV Å². The stiffness is for the crystal's own net moment, which is 0.53 times the sum of the model's spins. The higher magnons would be broadened by the electrons' spin flips.", "The response is on a k-mesh of 1,800 points, with a smearing of 0.1 eV.", "A metal's distant couplings converge slowly. In our test on 142 metals of up to 16 atoms, by the force theorem, a k-mesh 1.5 times as fine, with the couplings faded out by 36 Å, changed the mean-field temperature by a median 1%. It changed those stiffnesses and magnon speeds that we would give as values by a median 3%, and one in ten by over 14%, and it reversed the order's stability against small turns in 9 of the metals.", "The remaining notes are on the crystal's structure and ground state.", "The magnetic order is undecided, since the lowest states are too close to rank with confidence."]}, "run_times": {"this_property": ["r²SCAN single point (4 atoms, 192 k-points, spin-polarised, light settings): 6 s on 4 vCPUs (AMD EPYC).", "r²SCAN single point with exchange couplings (4 atoms, 1,800 k-points, spin-polarised): 7.8 min on 4 vCPUs (Intel Xeon).", "UppASD, classical Heisenberg Monte Carlo temperature scan with the model's ground state and spin waves (1 spin and 407 couplings per cell, supercells of some thousands of spins): 7.2 min on 2 vCPUs (AMD EPYC).", "Together these used 46 vCPU-minutes."]}}